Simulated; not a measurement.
{"formula": "Au3Zn2In2", "space_group": "C2/m", "property": "plasma frequency and Fermi velocity", "method": {"name": "r²SCAN", "program": "The DFT code and BoltzTraP2 26.3.1", "known_error": "In our tests on 28 metals, its plasma frequencies missed the measured ones by 13% in the median and were mostly too high, most of all in the magnets Fe and FeSn, at 1.7 and 2.6 times the measured."}, "notes": ["BoltzTraP2 interpolated the bands from 1166 irreducible k-points. The sums over the Fermi surface are at 300 K, without spin–orbit coupling. The plasma frequency is Drude's, unscreened. All electrons are taken to have one mean free path λ, which isn't calculated. Correlations that make electrons heavier are left out."], "values": {"plasma_frequency_eV": 7.32, "rms_fermi_velocity_1e5_m_per_s": 11.6, "resistivity_times_mean_free_path_1e-16_ohm_m2": 11.1, "lowest_plasma_frequency_eV": 6.5, "highest_plasma_frequency_eV": 7.83, "resistivity_times_mean_free_path_along_best_axis_1e-16_ohm_m2": 10.2, "resistivity_times_mean_free_path_along_worst_axis_1e-16_ohm_m2": 13.4}, "structure": {"cell": {"a": 7.567, "b": 4.633, "c": 7.856, "beta": 102.84}, "sites": [["Au", "2a", 0, 0, 0], ["Au", "4i", 0.2332, 0, 0.756], ["Zn", "4i", 0.3815, 0, 0.1151], ["In", "4i", 0.1459, 0, 0.3827]], "relaxed_in": "r²SCAN", "starting_structure": "a calculated one from the Alexandria database"}, "ground_state": {"method": "r²SCAN", "program": "dft", "energy_above_hull_meV_per_atom": 72, "magnetic_order": "none"}, "notes_on_the_results": {"notes": ["The plasma frequency is 7.83 eV along b, 7.57 at 5° from [101] and 6.50 at 7° from [10−1], with a root mean square of 7.32. On their own k-mesh, these sums have 0.29 states per eV and atom at the Fermi level.", "The resistivity times λ is 10.2 × 10⁻¹⁶ Ω m² along b, 10.3 at 6° from [101] and 13.4 at 8° from [10−1], with a harmonic mean of 11.1."]}, "run_times": {"this_property": ["r²SCAN single point with band energies, 5 runs (7 atoms, 324 k-points): from 8 s (bands at 168 k-points) to 18 s (bands at 1,166 k-points) on 16 vCPUs (AMD EPYC), summing to 56 s.", "BoltzTraP2, band interpolation and Boltzmann transport, 3 runs (7 atoms, 6 bands): from 13 s (168 irreducible k-points) to 18 s (1,166 irreducible k-points) on 4 vCPUs (AMD EPYC), summing to 47 s.", "Together these used 18 vCPU-minutes."]}}